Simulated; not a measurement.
{"formula": "C12H17NO3", "space_group": "P-1", "property": "refractive index and optical absorption", "method": {"name": "r²SCAN+rVV10 by independent particles, moved to HSE06's gap, without excitons, local fields, phonons or spin–orbit coupling", "program": "dft", "known_error": "In our tests on three crystals of molecules or rare-gas atoms the refractive index was 6 to 9% too high, partly because their relaxed cells are denser than the measured ones."}, "notes": ["Local fields, which are strong in a molecule or a molecular ion, would lower the index most along its bonds, and can halve the birefringence, though they hardly changed a carbonate's.", "The onsets rest on HSE06's gap, which is too narrow in such crystals, and leave out excitons, which lower a real edge and so take back much of that error, or reverse it. In our two tests, that gap lay 0.3 and 0.4 eV above the measured edge of absorption.", "Coordinates of k are in the reciprocal axes of the conventional cell.", "The remaining notes are on the crystal's structure and ground state.", "In a crystal of molecules, the gap in r²SCAN+rVV10 was typically 35 to 45% narrower than by G₀W₀ in our tests."], "values": {"refractive_index_at_long_wavelengths": 1.66, "electronic_permittivity": 2.74, "refractive_index_at_589_nm": 1.68, "refractive_index_at_589_nm_by_polarisation": {"at 14° from c": 1.53, "at 40° from a": 1.74, "at 51° from a": 1.78}, "birefringence_at_long_wavelengths": 0.224, "birefringence_at_589_nm": 0.25, "abbe_number": 32, "onset_of_direct_absorption_at_1_per_μm_eV": 4.9, "onset_above_band_gap_eV": 0.02, "onset_of_direct_absorption_at_10_per_μm_eV": 4.93, "direct_absorption_at_589_nm_per_μm": 0, "efficiency_of_an_ideal_solar_cell_0.5_μm_thick_by_direct_absorption_percent": 0.0}, "structure": {"cell": {"a": 6.81, "b": 9.181, "c": 9.68, "alpha": 78.93, "beta": 89.15, "gamma": 75.39}, "sites": [["C", "2i", 0.0633, 0.1395, 0.2889], ["C", "2i", 0.093, 0.5519, 0.8344], ["C", "2i", 0.0914, 0.7924, 0.1501], ["C", "2i", 0.1156, 0.3877, 0.1833], ["C", "2i", 0.1449, 0.799, 0.733], ["C", "2i", 0.1506, 0.9762, 0.3613], ["C", "2i", 0.1946, 0.2344, 0.2459], ["C", "2i", 0.2245, 0.645, 0.7931], ["C", "2i", 0.257, 0.8787, 0.1418], ["C", "2i", 0.2915, 0.3997, 0.5099], ["C", "2i", 0.3923, 0.2437, 0.5913], ["C", "2i", 0.4453, 0.8011, 0.0719], ["H", "2i", 0.0538, 0.1401, 0.8204], ["H", "2i", 0.0337, 0.9124, 0.3799], ["H", "2i", 0.0702, 0.7638, 0.0477], ["H", "2i", 0.1518, 0.4321, 0.8826], ["H", "2i", 0.1443, 0.3986, 0.4691], ["H", "2i", 0.1973, 0.9953, 0.0811], ["H", "2i", 0.1346, 0.6855, 0.2278], ["H", "2i", 0.2199, 0.4582, 0.1492], ["H", "2i", 0.2202, 0.9749, 0.4629], ["H", "2i", 0.246, 0.8727, 0.7018], ["H", "2i", 0.3854, 0.4321, 0.4228], ["H", "2i", 0.3875, 0.6003, 0.8087], ["H", "2i", 0.2739, 0.4843, 0.5776], ["H", "2i", 0.4121, 0.8065, 0.9611], ["H", "2i", 0.4322, 0.068, 0.2824], ["H", "2i", 0.5017, 0.3197, 0.8778], ["H", "2i", 0.432, 0.1432, 0.9206], ["O", "2i", 0.3199, 0.1346, 0.6156], ["O", "2i", 0.3982, 0.1816, 0.2669], ["O", "2i", 0.4184, 0.7588, 0.3636], ["N", "2i", 0.3175, 0.9063, 0.2784]], "relaxed_in": "r²SCAN+rVV10", "starting_structure": "a measured one from the Crystallography Open Database"}, "ground_state": {"method": "r²SCAN+rVV10", "program": "dft", "energy_above_hull_meV_per_atom": 190, "magnetic_order": "none"}, "notes_on_the_results": {"notes": ["Every transition is moved up by 0.84 eV, which makes the least direct gap 4.90 eV, as in HSE06. The band gap in HSE06 is 4.87 eV, and without phonons nothing is absorbed between the two.", "The transition across r²SCAN+rVV10's least direct gap, at a point near k = (0.39, 0.42, −0.07), is weak: its Kane energy 2|p|²/m is 0.84 eV, as a mean over polarisations. The first transition at that point whose mean Kane energy is 1 eV or more lies 0.60 eV higher. But absorption is strong just above that gap, so the transition across the least direct gap doesn't describe the edge.", "Some polarisation reaches 1 per μm at 4.90 eV, and at 5.53 eV all of them do, a spread of 0.63 eV. The first polarisation lies at 27° from b and the last at 7° from c, 80° apart.", "Up to 12 eV, the mean ε₂, smoothed by 0.1 eV, has peaks of 3.1 at 6.1 eV, 0.85 at 6.8 eV, 1.2 at 7.9 eV and 1.8 at 10.0 eV.", "The remaining notes are on the crystal's structure and ground state.", "Its volume ends 10% smaller than in the measured structure from which it began. The calculation leaves out thermal and zero-point expansion."]}, "run_times": {"this_property": ["HSE06 single point with band energies (66 atoms, 12 k-points, bands at 8 k-points): 48 s on 16 vCPUs (Intel Xeon).", "r²SCAN+rVV10 single point with independent-particle optics (66 atoms, 36 k-points, 236 bands, k·p interpolation between the k-points): 1.7 min on 16 vCPUs (Intel Xeon).", "r²SCAN+rVV10 single point with independent-particle optics (66 atoms, 36 k-points, 1 k-point for the optics, 96 empty bands): 50 s on 16 vCPUs (Intel Xeon).", "Together these used 53 vCPU-minutes."]}}